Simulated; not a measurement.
{"formula": "Pd4SnTe5", "space_group": "C2/m", "property": "plasma frequency and Fermi velocity", "method": {"name": "r²SCAN+rVV10", "program": "The DFT code and BoltzTraP2 26.3.1", "known_error": "In our tests on 28 metals, its plasma frequencies missed the measured ones by 13% in the median and were mostly too high, most of all in the magnets Fe and FeSn, at 1.7 and 2.6 times the measured."}, "notes": ["BoltzTraP2 interpolated the bands from 657 irreducible k-points. The sums over the Fermi surface are at 300 K, without spin–orbit coupling. The plasma frequency is Drude's, unscreened. All electrons are taken to have one mean free path λ, which isn't calculated. Correlations that make electrons heavier are left out."], "values": {"plasma_frequency_eV": 3.62, "rms_fermi_velocity_1e5_m_per_s": 5.3, "resistivity_times_mean_free_path_1e-16_ohm_m2": 21.8, "lowest_plasma_frequency_eV": 2.45, "highest_plasma_frequency_eV": 4.59, "resistivity_times_mean_free_path_along_best_axis_1e-16_ohm_m2": 13.8, "resistivity_times_mean_free_path_along_worst_axis_1e-16_ohm_m2": 38.4}, "structure": {"cell": {"a": 17.206, "b": 3.996, "c": 7.462, "beta": 103.93}, "sites": [["Pd", "4i", 0.1642, 0, 0.0961], ["Pd", "4i", 0.4957, 0, 0.753], ["Sn", "2a", 0, 0, 0], ["Te", "2c", 0, 0, 0.5], ["Te", "4i", 0.3364, 0, 0.6703], ["Te", "4i", 0.3433, 0, 0.1436]], "relaxed_in": "r²SCAN+rVV10", "starting_structure": "a calculated one from the Alexandria database"}, "ground_state": {"method": "r²SCAN+rVV10", "program": "dft", "energy_above_hull_meV_per_atom": 100, "magnetic_order": "none"}, "notes_on_the_results": {"notes": ["The plasma frequency is 4.59 eV along b, 3.49 at 7° from c and 2.45 at 7° from the normal to the bc plane, with a root mean square of 3.62. On their own k-mesh, these sums have 0.44 states per eV and atom at the Fermi level.", "The resistivity times λ is 13.8 × 10⁻¹⁶ Ω m² along b, 25.4 at 4° from c and 38.4 at 4° from the normal to the bc plane, with a harmonic mean of 21.8."]}, "run_times": {"this_property": ["r²SCAN+rVV10 single point with band energies, 5 runs (10 atoms, 200 k-points): from 12 s (bands at 95 k-points) to 43 s (bands at 320 k-points) on 16 vCPUs (Intel Xeon), summing to 2.4 min.", "BoltzTraP2, band interpolation and Boltzmann transport, 3 runs (10 atoms, 7 bands): from 4 s (95 irreducible k-points) to 5 s (657 irreducible k-points) on 4 vCPUs (Intel Xeon), summing to 14 s.", "Together these used 39 vCPU-minutes."]}}